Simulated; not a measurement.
{"formula": "SrAg2PbF8", "space_group": "Pmmm", "property": "band gap", "method": {"name": "HSE06, without phonons or spin–orbit coupling, but for the values that name the coupling", "program": "dft", "known_error": "In our tests on 80 compounds of Cu or Ag, HSE06 missed the measured gap by 0.35 eV on average, and was usually too narrow."}, "notes": ["The change that spin–orbit coupling makes to the gap is from HSE06 made self-consistent with it.", "In our tests on five halides of Tl or Pb, HSE06's gap with the coupling was 0.4 to 1.0 eV narrower than the measured one.", "Coordinates of k are in the reciprocal axes of the conventional cell.", "The remaining notes are on the crystal's structure and ground state.", "r²SCAN puts Cu's and Ag's filled d levels too high, so such a compound's gap is typically 1 to 2 eV too narrow, and can close."], "structure": {"cell": {"a": 3.929, "b": 5.771, "c": 7.877}, "sites": [["Ag", "2q", 0, 0, 0.242], ["Sr", "1f", 0.5, 0.5, 0], ["Pb", "1h", 0.5, 0.5, 0.5], ["F", "2m", 0, 0.2532, 0], ["F", "2n", 0, 0.2894, 0.5], ["F", "4v", 0.5, 0.2753, 0.2841]], "relaxed_in": "r²SCAN", "starting_structure": "a calculated one from the Alexandria database"}, "values": {"band_gap_eV": 1.03, "gap_type": "indirect, but nearly direct", "valence_top_at": "zone-boundary point k = (0.5, 0, 0)", "conduction_bottom_at": "Γ", "least_direct_gap_eV": 1.05, "least_direct_gap_at": "Γ", "band_gap_with_spin_orbit_eV": 0.99, "least_direct_gap_with_spin_orbit_eV": 1.01}, "ground_state": {"method": "r²SCAN", "program": "dft", "energy_above_hull_meV_per_atom": 65, "band_gap_eV": 0.0, "band_gap_with_spin_orbit_eV": 0.0, "magnetic_order": "none"}, "notes_on_the_results": {"notes": ["The structure was relaxed as a metal's, since r²SCAN leaves it no gap.", "The remaining notes are on the crystal's structure and ground state.", "Spin–orbit coupling takes the ground state's density of states at the Fermi level from 0.12 to 0.17 per eV per atom."]}, "run_times": {"this_property": ["HSE06 single point with band energies, 2 runs (12 atoms): 14 s (108 k-points, bands at 6 k-points) and 35 s (72 k-points, bands at 4 k-points) on 16 vCPUs.", "HSE06+SOC single point (12 atoms, 72 k-points): 78 s on 16 vCPUs (AMD EPYC).", "Together these used 34 vCPU-minutes."]}}